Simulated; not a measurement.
{"formula": "Np(BH4)3", "space_group": "Fm-3c", "property": "orbital make-up of the electronic states", "method": {"name": "r²SCAN, with Löwdin's projections of the states", "program": "our DFT code", "known_error": "In our tests on 61 crystals, our DFT code and VASP agreed within 0.05 eV on a centre and 1 point on a share nine times in ten, but another choice of orbitals often changes a share by 10 to 60% of itself, and typically moves a centre by 0.1 eV, or by 0.3 for an early metal's d and 0.7 for a metal's p."}, "notes": ["Our DFT code projects the states on free atoms' orbitals, made orthogonal by Löwdin's method, and our own script averages over energy, so counts and shares are approximate.", "A shell's centre is the mean energy of the middle 80% of its filled states, over all its element's atoms, and its marks are the means around their 10% and 90% points. Its count includes its share of the bonds, so a formally empty shell has one too.", "Energies are from the valence-band top, and states are counted down to −12 eV, or −17 for Np 6d and B 2p. A shell may have gaps between its marks, so its centre is a mean and needn't be a level. Weight in a distant band can pull a mark far out, and the centre too.", "In reality the 5f states of Np are much changed by spin–orbit coupling and by correlation, which are left out, so their figures are only a rough guide.", "The shares of the highest filled and the lowest empty state are means over any states that are degenerate with them. Those within 0.3 eV can differ, since a flatter band nearby can outweigh that state.", "The rest of the states lies in shells that aren't named, such as most elements' outer s, or in no orbital, as between the atoms. Most metals' empty p shells aren't projected on, so their neighbours' counts and shares take in part of that weight.", "The d shell of Np is wide enough to take in part of the neighbours' states, so its weight in the filled states can be too high.", "The remaining notes are on the crystal's structure and ground state.", "A partly filled 5f shell has several states in r²SCAN, and a calculation can end in one that is up to 0.1 eV per atom above the lowest, with another gap and another ranking of the magnetic orders.", "The ground state's moments on neptunium are the spins alone, without the orbital moments that spin–orbit coupling brings. The real moments on neptunium, and their order, may be quite different, or they may vanish.", "r²SCAN puts the filled 5f levels of neptunium too high and the empty ones too low, so the real gap may be much wider than r²SCAN's.", "With spin–orbit coupling a gap in r²SCAN is usually too narrow, so it needn't be nearer the real one than the gap without.", "r²SCAN can choose the wrong magnetic order, or give one to a crystal that really has none."], "values": {"filled_shells": {"Np 6d": {"electrons_per_atom": 1.6, "centre_eV": -5.25, "lower_mark_eV": -9.2, "upper_mark_eV": -3.6}, "Np 5f": {"electrons_per_atom": 4.3, "centre_eV": -0.12, "lower_mark_eV": -1.5, "upper_mark_eV": 0.0}, "B 2p": {"electrons_per_atom": 2.6, "centre_eV": -4.09, "lower_mark_eV": -4.9, "upper_mark_eV": -3.4}, "H 1s": {"electrons_per_atom": 0.9, "centre_eV": -5.13, "lower_mark_eV": -9.3, "upper_mark_eV": -3.4}}, "shares_within_0.3_eV_of_the_valence_band_top_percent": {"Np 5f": 97, "H 1s": 2}, "shares_within_0.3_eV_of_the_conduction_band_bottom_percent": {"Np 5f": 87, "B 2p": 7, "Np 6d": 5, "H 1s": 1, "the rest": 1}, "shares_of_the_highest_filled_state_percent": {"Np 5f": 100}, "shares_of_the_lowest_empty_state_percent": {"Np 5f": 85, "B 2p": 7, "Np 6d": 7, "the rest": 1}, "other_spins_edge_below_the_valence_band_top_eV": 3.08, "other_spins_edge_above_the_conduction_band_bottom_eV": 0.71, "top_and_bottom_have_opposite_spins": false}, "structure": {"cell": {"a": 11.307}, "sites": [["Np", "8b", 0, 0, 0], ["B", "24c", 0.25, 0, 0], ["H", "96i", 0, 0.0902, 0.1895]], "relaxed_in": "r²SCAN", "starting_structure": "a calculated one from the Alexandria database"}, "ground_state": {"method": "r²SCAN", "program": "our DFT code", "energy_above_hull_meV_per_atom": 0, "magnetic_order": "ferromagnetic"}, "run_times": {"this_property": ["Our DFT code, r²SCAN single point with density of states (32 atoms, 4×4×4 k-mesh, 9×9×9 k-mesh for the density of states, spin-polarised): 40 s on 16 vCPUs (Intel Xeon)."]}}